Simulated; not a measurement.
{"formula": "Mo3Se2S4", "space_group": "P3m1", "property": "spontaneous polarisation and its reversal", "method": {"name": "r²SCAN+rVV10, with a search for a non-polar structure from which the Berry phase could be followed, at 0 K", "program": "The DFT code, with our own scripts for that search", "known_error": "In our tests on eight crystals a second program repeated the reference's energy within about 4 meV per atom, but those references all had sound paths to their crystals, and lay less than 200 meV per atom above them."}, "notes": ["The reference was relaxed with its symmetry held, and is given with its own axes, origin and order of sites.", "References were sought only in the crystal's primitive cell. An antipolar order that needs a larger cell wasn't tried, and could lie far lower, even below the crystal."], "caution": "Some of these results are doubtful; see the notes after them.", "values": {"spontaneous_polarisation_μC_per_cm2": null, "switching_barrier_upper_bound_meV_per_atom": null, "polar_well_depth_upper_bound_meV_per_atom": null, "ideal_switching_field_upper_bound_MV_per_cm": null, "reference_energy_above_the_crystal_meV_per_atom": 74.4, "reference_structure": {"space_group": "R-3m", "cell": {"a": 3.204, "c": 57.262}, "sites": [["Mo", "3a", 0, 0, 0], ["Mo", "6c", 0, 0, 0.4457], ["Se", "6c", 0, 0, 0.3636], ["S", "6c", 0, 0, 0.1939], ["S", "6c", 0, 0, 0.2479]]}}, "structure": {"cell": {"a": 3.214, "c": 19.581}, "sites": [["Mo", "1a", 0, 0, 0], ["Mo", "1a", 0, 0, 0.3572], ["Mo", "1b", "1/3", "2/3", 0.673], ["Se", "1b", "1/3", "2/3", 0.0863], ["Se", "1b", "1/3", "2/3", 0.9137], ["S", "1a", 0, 0, 0.5942], ["S", "1a", 0, 0, 0.7518], ["S", "1b", "1/3", "2/3", 0.2785], ["S", "1b", "1/3", "2/3", 0.436]], "relaxed_in": "r²SCAN+rVV10", "starting_structure": "a calculated one from the Alexandria database"}, "ground_state": {"method": "r²SCAN+rVV10", "program": "dft", "energy_above_hull_meV_per_atom": 20, "magnetic_order": "none"}, "notes_on_the_results": {"notes": ["No polarisation or barrier is given. The reference is a non-polar structure halfway to the reversed crystal, but it has no gap, or one under 0.15 eV, in r²SCAN+rVV10 (whose gaps are usually too narrow). Each atom is taken straight to a nearby place of its kind in the reversed copy, so routes on which a group turns far, and most on which layers slide, aren't tried.", "With no path to it, a reference this high says little of how firmly the crystal is polar, and no depth is given for the polar well.", "The remaining notes are on the crystal's structure and ground state.", "At its size, the gap in r²SCAN+rVV10 is typically 20 to 40% too narrow, by our tests, and can be under half the real one."]}, "run_times": {"this_property": ["r²SCAN+rVV10 relaxation, 3 runs (9 atoms): from 13 s (240 k-points, 5 steps) to 41 s (126 k-points, 14 steps) on 16 vCPUs, summing to 79 s."]}}